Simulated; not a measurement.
{"formula": "TlSnCl3", "space_group": "Cmcm", "property": "spin–orbit splittings at the band edges", "method": {"name": "r²SCAN with spin–orbit coupling", "program": "dft", "known_error": "In our tests on 11 semiconductors with no atom heavier than tellurium, r²SCAN's split-off energies were typically 5% under the measured ones (in Carrier and Wei, arXiv:cond-mat/0403409), while its gaps are usually too narrow, and its spin splittings have had only one test against measurement (Sakano et al., arXiv:1205.3005)."}, "notes": ["The bands, and so the gap, were made self-consistent with spin–orbit coupling, with no atom moved.", "The crystal has an inversion, which with time reversal keeps every level twofold, so no band's spins are split.", "Coordinates of k are in the reciprocal axes of the conventional cell.", "The remaining notes are on the crystal's structure and ground state.", "Without spin–orbit coupling, the gap in r²SCAN+rVV10 of a halide of Tl or Pb is typically about 10% too narrow.", "With spin–orbit coupling a gap in r²SCAN+rVV10 is usually too narrow, so it needn't be nearer the real one than the gap without."], "structure": {"cell": {"a": 4.185, "b": 13.052, "c": 10.615}, "sites": [["Tl", "4c", 0, 0.2497, 0.25], ["Sn", "4a", 0, 0, 0], ["Cl", "4c", 0, 0.932, 0.25], ["Cl", "8f", 0, 0.3581, 0.5519]], "relaxed_in": "r²SCAN+rVV10", "starting_structure": "a calculated one from the Open Quantum Materials Database"}, "values": {"r²SCAN_gap_without_the_coupling_eV": 2.14, "r²SCAN_gap_with_the_coupling_eV": 2.02, "valence_top_at": "near k = (0.28, 0, 0)", "conduction_bottom_at": "zone-boundary point k = (0, 1, 0)", "valence_spin_splitting_meV": 0, "valence_spin_splitting_coefficient_α_eV_Å": 0, "conduction_spin_splitting_meV": 0, "conduction_spin_splitting_coefficient_α_eV_Å": 0}, "ground_state": {"method": "r²SCAN+rVV10", "program": "dft", "energy_above_hull_meV_per_atom": 33, "magnetic_order": "none"}, "notes_on_the_results": {"notes": ["Without the coupling, neither edge is a threefold level that lies clear of the other bands, so no split-off energy is given.", "The remaining notes are on the crystal's structure and ground state.", "Another structure of this formula, one built by analogy with a form of CsSnCl₃, in space group P2_1/c, lies 23 meV per atom below the crystal."]}, "run_times": {"this_property": ["r²SCAN single point, 2 runs (10 atoms): 10 s (48 k-points) and 14 s (144 k-points) on 4 vCPUs (Intel Xeon).", "r²SCAN single point with band energies, 3 runs (10 atoms, 48 k-points): from 11 s (bands at 12 k-points) to 23 s (bands at 51 k-points) on 4 vCPUs (Intel Xeon), summing to 47 s.", "r²SCAN+SOC single point with band energies (10 atoms, 48 k-points, with a search for the band edges over many further k-points): 13 s on 16 vCPUs (Intel Xeon).", "Together these used 8.2 vCPU-minutes."]}}